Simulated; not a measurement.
{"material": "amorphous SiO₂/largely crystalline HfO₂ with an oxide layer of 50% In and 50% Na", "family": "dipole layers between amorphous silica and largely crystalline hafnia", "design": {"dopant": "Na", "codopant": "In", "share": 50}, "added_cations_1e14_per_cm2": {"In": 3.63, "Na": 3.63}, "method": "Learned potentials made this structure. NEP89 quenched the two films, and PET-MAD relaxed them, and then, with every mass set to 25 u, melted the middle of the stack at 5000 K, held it at 3200 K for 4.5 ps, cooled it to 1400 K in 9 ps and then to 100 K, and relaxed it. r²SCAN at 500 eV (PAW, Γ point, dipole correction) then relaxed it for up to 12 steps, towards 0.12 eV/Å. Atoms tagged 0 stayed where the potentials put them, and those tagged 2 moved as one body. The undoped stacks' and crystalline oxides' values were calculated beforehand in the DFT code, with the same PAW files. A threshold shift is the vacuum step of a blank, which is the same stack with a layer of HfO₂, less this stack's.", "check_against_measurements": "This method missed its check: for six elements, differences between mean shifts were 0.32 V off, where 0.25 was allowed and predicting no change gives 0.44. That supports a large change's direction, and not its size. The other quantities are unchecked. No measured shift was compared for In. No measured shift was compared for Na.", "limits": "There is no silicon channel, gate metal or fixed charge, and the layer was put at the interface by hand. The potentials have no explicit long-range electrostatics. PET-MAD's energies favour large dipoles more than r²SCAN's do, so it probably exaggerates differences between layers. The slab's free faces can set its gap. The melt's height is fixed by an assumed volume for each oxide, which the added thickness mostly repeats.", "note": "This is one small glass. Its step scatters from glass to glass by 0.6 to 1.2 V, depending on the layer, so only the mean of many is a prediction. A state's shares are as the DFT code divides it among the atoms, and another division would give other shares.", "zero_of_the_shifts": "The blank only adds HfO₂ to HfO₂, which should shift nothing, yet its vacuum step lies 0.26 ± 0.05 V from that of the stack with no layer, for an unknown cause. So the zero of these shifts is unsure by about that much, and those from the blank were mostly more negative than the measured ones.", "threshold_shift_of_all_cells_V": {"mean": -0.918, "standard_error": 0.085, "cells": 128, "mean_from_the_stack_with_no_layer": -0.653}, "r2SCAN": {"vacuum_step_hafnia_less_silica_eV": -1.949, "slab_gap_eV": 2.899, "highest_filled_state_shares": {"O": 0.94, "Si": 0.05, "Hf": 0.0, "Na": 0.01, "In": 0.0}, "lowest_empty_state_shares": {"O": 0.55, "Si": 0.05, "Hf": 0.05, "Na": 0.03, "In": 0.32}, "threshold_shift_V": 0.323, "largest_force_left_eV_per_angstrom": 0.104, "dopants": {"In": {"effective_coordination_number": 4.32, "oxygen_bond_angstrom": 2.092, "share_of_its_oxygens_on_Si": 0.62, "share_of_its_oxygens_on_Hf": 0.5}, "Na": {"effective_coordination_number": 3.44, "oxygen_bond_angstrom": 2.354, "share_of_its_oxygens_on_Si": 0.92, "share_of_its_oxygens_on_Hf": 0.15}}, "Si_O_Si_bridges": 39, "oxygens_on_one_Si": 19, "O_O_bonds": 0}, "structure_from_the_learned_potentials": {"cell_angstrom": [10.5, 10.5, 29.0], "elements": "O Si O O O O O O O O O O O Si Si Si O O Si Si O O O O Si Si O Si Si O Si O Si O O O O Si O Si Si O O O Si O O O O O Si O O O O O O O Si O Si O Si O O Si Si Si Si O O O O Hf O O O Hf O O O Hf O O Hf O O Hf Hf O O Hf O O O O Hf O O O O Hf Hf O Hf O Hf Hf O Hf O O O Hf O O Hf O O Hf O O O Hf Hf O Hf O O O O Hf Hf O O Hf O O O O O Hf O O Na O O Na In O In O Na O Na O In O In O", "tags": "1001100011101111001100100000111001101100011111010110100111100001110011001211212221112211222111111221212222212112122211212211211122122112211122211111111111111111", "positions_angstrom": [[7.306, 8.552, 12.225], [8.002, 7.991, 6.308], [7.133, 3.147, 7.678], [7.956, 6.503, 9.737], [0.54, 4.391, 9.83], [8.863, 3.274, 5.771], [6.727, 7.056, 5.921], [1.797, 2.548, 8.758], [6.542, 6.942, 14.097], [3.552, 5.8, 13.342], [2.858, 4.566, 11.023], [3.029, 1.208, 6.844], [9.34, 0.571, 14.893], [7.73, 9.55, 11.013], [0.16, 4.246, 14.235], [2.713, 4.581, 12.621], [7.755, 9.486, 5.646], [6.931, 1.698, 5.422], [4.452, 3.159, 14.498], [0.302, 8.507, 18.582], [6.109, 5.636, 8.054], [7.339, 0.576, 7.782], [10.071, 2.11, 10.683], [2.779, 5.827, 8.659], [5.842, 5.8, 6.467], [6.678, 1.872, 8.549], [9.803, 2.257, 8.226], [6.895, 0.259, 6.223], [4.915, 9.163, 9.801], [0.765, 4.673, 15.704], [0.292, 1.36, 15.007], [10.271, 7.116, 8.439], [10.006, 3.238, 6.908], [9.357, 7.718, 18.164], [3.82, 3.908, 15.825], [5.298, 10.439, 6.226], [5.889, 5.404, 10.816], [8.489, 1.919, 11.123], [10.113, 4.796, 7.354], [2.876, 5.554, 7.06], [8.895, 7.682, 9.097], [7.334, 2.087, 9.989], [8.137, 3.016, 12.214], [6.405, 9.894, 10.135], [7.063, 8.457, 13.834], [0.075, 2.631, 14.002], [8.03, 8.326, 7.892], [1.27, 6.664, 10.815], [1.516, 6.285, 6.474], [5.769, 3.97, 13.878], [9.044, 9.669, 15.658], [4.183, 9.732, 8.391], [8.329, 0.399, 11.674], [0.881, 2.665, 6.259], [4.234, 6.1, 6.336], [8.983, 8.832, 10.23], [1.162, 4.802, 13.087], [4.023, 9.317, 11.097], [1.862, 5.456, 10.01], [3.01, 3.944, 6.866], [10.464, 6.344, 7.015], [6.355, 4.455, 5.651], [4.367, 0.51, 7.429], [3.316, 3.215, 13.289], [10.402, 9.218, 16.42], [6.303, 6.288, 9.534], [2.219, 2.569, 7.178], [7.271, 3.165, 6.066], [0.322, 2.815, 9.428], [5.42, 7.638, 9.498], [9.401, 7.14, 6.009], [5.075, 1.674, 8.332], [7.469, 7.258, 19.928], [9.214, 10.098, 23.15], [5.793, 7.227, 17.968], [1.955, 7.536, 14.94], [5.713, 8.634, 21.757], [9.128, 5.896, 19.379], [2.214, 0.857, 21.57], [2.214, 3.382, 21.759], [7.464, 0.891, 23.526], [5.638, 0.646, 19.482], [2.153, 4.118, 17.968], [5.62, 4.403, 17.879], [7.463, 7.516, 22.047], [3.962, 6.142, 23.518], [0.336, 4.84, 19.409], [2.165, 0.614, 19.387], [2.214, 10.099, 23.152], [3.965, 8.95, 23.578], [9.212, 0.851, 21.567], [7.345, 3.302, 17.948], [7.299, 2.04, 19.862], [7.481, 4.746, 19.581], [5.662, 9.696, 18.003], [9.002, 4.886, 17.532], [1.888, 9.238, 15.812], [3.964, 0.892, 23.522], [2.214, 8.632, 21.76], [2.778, 1.447, 17.781], [5.714, 6.108, 21.565], [2.284, 5.704, 19.384], [3.963, 2.267, 22.051], [9.213, 3.377, 21.762], [5.714, 4.851, 23.147], [7.46, 3.701, 23.577], [3.962, 7.518, 22.049], [0.2, 3.648, 17.56], [7.462, 8.95, 23.574], [3.992, 8.392, 18.192], [4.003, 1.982, 19.907], [0.465, 3.698, 23.577], [9.181, 2.364, 18.168], [5.714, 10.1, 23.15], [9.215, 8.629, 21.759], [0.461, 6.14, 23.527], [9.174, 0.971, 19.538], [2.936, 6.589, 17.61], [9.217, 6.101, 21.566], [7.355, 8.572, 18.342], [2.208, 6.106, 21.568], [3.964, 3.701, 23.576], [3.946, 4.61, 19.686], [3.932, 3.154, 18.092], [0.463, 7.512, 22.052], [3.82, 9.369, 16.324], [5.674, 5.77, 19.432], [3.811, 9.904, 19.602], [0.464, 8.948, 23.578], [7.463, 6.142, 23.518], [6.124, 9.657, 14.334], [2.213, 4.85, 23.15], [7.462, 2.264, 22.052], [0.672, 7.388, 19.769], [3.936, 7.179, 19.908], [0.464, 2.264, 22.051], [5.713, 3.384, 21.756], [0.526, 2.014, 16.442], [7.516, 2.914, 16.042], [0.55, 1.892, 19.933], [5.716, 0.858, 21.57], [9.214, 4.849, 23.15], [0.461, 0.889, 23.522], [9.189, 4.863, 14.042], [8.486, 6.274, 15.604], [1.823, 8.917, 17.971], [5.668, 1.787, 17.753], [9.784, 5.603, 11.51], [7.78, 3.24, 14.138], [4.844, 1.623, 14.726], [2.683, 5.742, 15.68], [7.852, 9.815, 16.738], [2.401, 8.084, 11.954], [7.592, 10.059, 19.607], [4.734, 0.255, 12.676], [1.448, 0.285, 14.617], [5.579, 5.754, 12.758], [8.537, 8.505, 14.614], [5.543, 0.203, 16.062], [0.049, 9.98, 19.226]]}, "structure_after_r2SCAN": {"cell_angstrom": [10.5, 10.5, 29.0], "elements": "O Si O O O O O O O O O O O Si Si Si O O Si Si O O O O Si Si O Si Si O Si O Si O O O O Si O Si Si O O O Si O O O O O Si O O O O O O O Si O Si O Si O O Si Si Si Si O O O O Hf O O O Hf O O O Hf O O Hf O O Hf Hf O O Hf O O O O Hf O O O O Hf Hf O Hf O Hf Hf O Hf O O O Hf O O Hf O O Hf O O O Hf Hf O Hf O O O O Hf Hf O O Hf O O O O O Hf O O Na O O Na In O In O Na O Na O In O In O", "tags": "1001100011101111001100100000111001101100011111010110100111100001110011001211212221112211222111111221212222212112122211212211211122122112211122211111111111111111", "positions_angstrom": [[7.442, 8.521, 12.25], [8.002, 7.991, 6.308], [7.133, 3.147, 7.678], [7.959, 6.51, 9.746], [0.527, 4.38, 9.823], [8.863, 3.274, 5.771], [6.727, 7.056, 5.921], [1.797, 2.548, 8.758], [6.522, 7.0, 14.114], [3.563, 5.794, 13.278], [2.88, 4.566, 10.936], [3.029, 1.208, 6.844], [9.594, 0.401, 14.771], [7.758, 9.55, 11.025], [0.202, 4.208, 14.137], [2.733, 4.587, 12.522], [7.755, 9.486, 5.646], [6.931, 1.698, 5.422], [4.477, 3.178, 14.35], [0.363, 8.495, 18.154], [6.109, 5.636, 8.054], [7.339, 0.576, 7.782], [10.108, 2.05, 10.661], [2.779, 5.827, 8.659], [5.842, 5.8, 6.467], [6.678, 1.872, 8.549], [9.803, 2.257, 8.226], [6.895, 0.259, 6.223], [4.914, 9.151, 9.799], [0.832, 4.64, 15.592], [0.455, 1.325, 14.857], [10.271, 7.116, 8.439], [10.006, 3.238, 6.908], [9.36, 7.606, 17.888], [3.855, 3.898, 15.688], [5.298, 10.439, 6.226], [5.883, 5.417, 10.801], [8.522, 1.908, 11.093], [10.113, 4.796, 7.354], [2.876, 5.554, 7.06], [8.895, 7.682, 9.097], [7.344, 2.066, 9.983], [8.219, 3.075, 12.125], [6.397, 9.881, 10.199], [7.155, 8.468, 13.852], [0.149, 2.594, 13.885], [8.03, 8.326, 7.892], [1.247, 6.65, 10.811], [1.516, 6.285, 6.474], [5.79, 4.018, 13.777], [9.222, 9.622, 15.667], [4.183, 9.732, 8.391], [8.331, 0.41, 11.693], [0.881, 2.665, 6.259], [4.234, 6.1, 6.336], [8.994, 8.861, 10.202], [1.186, 4.793, 12.994], [4.016, 9.262, 11.095], [1.844, 5.462, 9.986], [3.01, 3.944, 6.866], [10.464, 6.344, 7.015], [6.355, 4.455, 5.651], [4.367, 0.51, 7.429], [3.336, 3.218, 13.163], [10.606, 9.03, 16.388], [6.309, 6.295, 9.521], [2.219, 2.569, 7.178], [7.271, 3.165, 6.066], [0.327, 2.804, 9.42], [5.442, 7.65, 9.46], [9.401, 7.14, 6.009], [5.075, 1.674, 8.332], [7.552, 7.206, 19.719], [9.287, 10.069, 22.904], [5.892, 7.212, 17.773], [2.022, 7.587, 14.715], [5.787, 8.605, 21.511], [9.209, 5.858, 19.139], [2.287, 0.828, 21.324], [2.288, 3.354, 21.512], [7.538, 0.862, 23.28], [5.699, 0.608, 19.271], [2.227, 4.091, 17.806], [5.72, 4.378, 17.658], [7.536, 7.487, 21.801], [4.036, 6.113, 23.272], [0.399, 4.792, 19.248], [2.248, 0.534, 19.121], [2.288, 10.07, 22.906], [4.038, 8.921, 23.332], [9.285, 0.823, 21.321], [7.429, 3.244, 17.768], [7.368, 2.001, 19.612], [7.562, 4.706, 19.376], [5.791, 9.685, 17.749], [9.08, 4.771, 17.336], [2.095, 9.261, 15.619], [4.037, 0.863, 23.276], [2.288, 8.603, 21.513], [2.912, 1.391, 17.551], [5.788, 6.079, 21.319], [2.342, 5.702, 19.149], [4.037, 2.238, 21.805], [9.287, 3.348, 21.516], [5.787, 4.822, 22.901], [7.534, 3.673, 23.331], [4.036, 7.489, 21.802], [0.29, 3.55, 17.451], [7.536, 8.921, 23.327], [4.113, 8.379, 17.981], [4.073, 1.964, 19.685], [0.538, 3.67, 23.331], [9.246, 2.284, 17.953], [5.788, 10.072, 22.904], [9.289, 8.6, 21.513], [0.534, 6.111, 23.281], [9.216, 0.858, 19.281], [2.977, 6.621, 17.367], [9.291, 6.072, 21.32], [7.449, 8.554, 18.189], [2.282, 6.077, 21.322], [4.038, 3.672, 23.33], [4.032, 4.614, 19.457], [4.015, 3.159, 17.889], [0.537, 7.483, 21.806], [3.997, 9.311, 16.071], [5.764, 5.736, 19.204], [3.956, 9.88, 19.399], [0.538, 8.92, 23.332], [7.537, 6.114, 23.272], [6.333, 9.767, 14.295], [2.287, 4.821, 22.904], [7.536, 2.235, 21.806], [0.772, 7.357, 19.356], [4.006, 7.161, 19.67], [0.538, 2.235, 21.805], [5.787, 3.355, 21.51], [0.661, 1.94, 16.308], [7.522, 2.678, 15.87], [0.626, 1.826, 19.644], [5.79, 0.829, 21.324], [9.287, 4.82, 22.904], [0.535, 0.86, 23.276], [9.23, 4.835, 13.98], [8.768, 6.29, 15.596], [2.001, 9.046, 17.806], [5.716, 1.776, 17.562], [9.731, 5.527, 11.44], [7.776, 3.273, 14.033], [4.865, 1.639, 14.529], [2.723, 5.757, 15.461], [8.226, 9.975, 16.869], [2.311, 8.126, 11.967], [7.583, 9.988, 19.527], [4.789, 0.254, 12.588], [1.649, 0.301, 14.444], [5.598, 5.842, 12.725], [8.583, 8.442, 14.727], [5.605, 0.326, 15.916], [0.035, 9.879, 18.946]]}, "run_times": ["melt and quench of 2 cells with the learned potential PET-MAD, 64 runs (160 atoms): 1,886 to 6,805 s each on 4 vCPUs (AMD EPYC, Intel Xeon).", "r²SCAN relaxation, 128 runs (160 atoms): 115 to 591 s each on 16 vCPUs (AMD EPYC, Intel Xeon).", "HSE06 single point, 4 runs (160 atoms): 429 to 851 s each on 16 vCPUs (AMD EPYC, Intel Xeon)."]}